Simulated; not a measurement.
{"formula": "Na3La2TmTe6", "space_group": "C2/m", "property": "relaxed structure and formation energy", "method": {"name": "r²SCAN+rVV10", "program": "our DFT code"}, "notes": ["A learned potential took the relaxation's first steps, and DFT finished it. No distortion of lower symmetry was looked for, except any that an order of spins or orbitals brings, so the crystal may be unstable against one.", "The values with spin–orbit coupling rest on a further run, with no atom moved. All the others leave it out. In our tests on six compounds, our DFT code and VASP differed by 0.01 eV per atom on average in the coupling's effect on the formation energy.", "The hull is built from a list of measured and predicted phases of these elements, in the same method. Most of those were relaxed by a learned potential and then loosely by DFT, which in a few left the potential's cell as it was.", "A label such as Na1 counts that element's sites, in the structure's order.", "The formation energy is relative to bcc Na, double hcp La, hcp Tm (taken without spin, though weak 5d moments would lower that metal by about 25 meV per atom in r²SCAN with 4f frozen) and trigonal Te.", "Our list of phases has no other structure of this formula, so none was compared.", "Tm is calculated as trivalent, with its 4f electrons held in the core, so their moment and levels are left out. Its PAW file is pslibrary's, regenerated with an added f projector that was set by agreement with VASP.", "Holding 4f in the core leaves false steps in formation energy from one lanthanide to the next. The energy above the hull mostly cancels these steps. A frozen 4f shell overstates the lanthanides' contraction. In our r²SCAN tests against measured cells, insulators' volumes were typically 2% too large with Pr or Nd and 1 to 2% too small with Dy to Tm, against 0.5% too large with Y, La or Lu. Tm's empty 4f level may really lie below the conduction band, and narrow the gap.", "The gap in r²SCAN+rVV10 is typically 20 to 30% too narrow, by our tests.", "With spin–orbit coupling a gap in r²SCAN+rVV10 is usually too narrow, so it needn't be nearer the real one than the gap without.", "Its values with spin–orbit coupling are our DFT code's without it, plus the changes that VASP finds in r²SCAN, since our DFT code can't add it with our PAW files that hold 4f electrons in the core."], "values": {"formation_energy_eV_per_atom": -1.604, "energy_above_hull_meV_per_atom": 7, "band_gap_eV": 1.72, "gap_is_direct": false, "least_direct_gap_eV": 2.07, "density_g_per_cm3": 5.4, "volume_Å3_per_atom": 32.85, "magnetic_order_without_4f_moments": "none", "formation_energy_with_spin_orbit_eV_per_atom": -1.591, "band_gap_with_spin_orbit_eV": 1.49, "least_direct_gap_with_spin_orbit_eV": 1.97, "dimensions_of_bonding": 3, "is_polar": false, "nearest_neighbours_Å": {"Tm–Te": 3.07, "Na–Te": 3.2, "La–Te": 3.21}, "neighbours": {"Na1": "6 Te (4 at 3.20 and 2 at 3.34 Å) [NaTe₆ octahedron, angles 85 to 95°]", "Na2": "6 Te (2 at 3.20, 2 at 3.23 and 2 at 3.30 Å) [NaTe₆ octahedron, angles 85 to 93°]", "La": "6 Te (2 at 3.21 and 4 at 3.22 Å) [LaTe₆ octahedron, angles 85 to 92°]", "Tm": "6 Te at 3.07 Å [TmTe₆ octahedron]", "Te1": "1 Tm at 3.07 Å, 2 La at 3.21 Å and 3 Na (2 at 3.23 and 1 at 3.34 Å)", "Te2": "1 Tm at 3.07 Å, 3 Na (2 at 3.20 and 1 at 3.30 Å) and 2 La at 3.22 Å"}, "lowest_mixture_of_other_formulas": [{"formula": "NaLaTe2", "space_group": "R-3m", "share_of_atoms": 0.667, "formation_energy_eV_per_atom": -1.645, "structure_is_by_analogy": true}, {"formula": "NaTmTe2", "space_group": "R-3m", "share_of_atoms": 0.333, "formation_energy_eV_per_atom": -1.544, "structure_is_by_analogy": true}], "energy_above_that_mixture_meV_per_atom": 7}, "structure": {"cell": {"a": 7.841, "b": 13.582, "c": 7.854, "beta": 109.5}, "sites": [["Na", "2a", 0, 0, 0], ["Na", "4g", 0, 0.3297, 0], ["La", "4h", 0, 0.166, 0.5], ["Tm", "2d", 0, 0.5, 0.5], ["Te", "4i", 0.2621, 0, 0.7408], ["Te", "8j", 0.2397, 0.3404, 0.7411]], "relaxed_in": "r²SCAN+rVV10", "before_relaxation": {"source": "a calculated one from the Alexandria database", "space_group": "C2/m", "cell": {"a": 7.897, "b": 13.684, "c": 7.984, "beta": 109.32}, "sites": [["Na", "2a", 0, 0, 0], ["Na", "4g", 0, 0.3305, 0], ["La", "4h", 0, 0.1662, 0.5], ["Tm", "2d", 0, 0.5, 0.5], ["Te", "4i", 0.2599, 0, 0.7365], ["Te", "8j", 0.2389, 0.3401, 0.7374]]}}, "notes_on_the_results": {"notes": ["Through its 6 Te, each Na shares edges with 6 Na, 4 La and 2 Tm, and corners with 4 La and 2 Tm. Through its 6 Te, La shares edges with 6 Na, 3 La and 3 Tm, and corners with 6 Na. Through its 6 Te, Tm shares edges with 6 Na and 6 La, and corners with 6 Na.", "No moments survive from a start with parallel spins.", "The band gap is indirect, from Γ to the zone-boundary point k = (0, 1, 0). The least direct gap lies at the zone-boundary point k = (0.5, 0.5, −0.5). Here k is in the reciprocal axes of the conventional cell.", "In VASP's r²SCAN, the gap with spin–orbit coupling is 1.52 eV, against 1.75 eV without it. Its band edges weren't searched for again with spin–orbit coupling, so its gap with that may be too wide."], "on_the_method": {"known_error": "On compounds with a large volume per atom in our tests, it missed measured formation enthalpies by 0.06 eV per atom and volumes by 1.7% on average. Its competing phases and elements may have used any of our builds. Put on one zero, their energies agreed within 0.13 meV per atom in nine of ten, but about one magnetic run in fifty ended in another state."}}, "run_times": {"relaxation_and_ground_state": ["The learned potential PET-OMat, first guess at the structure, which DFT may not use (12 atoms): 12 s on 4 vCPUs (AMD EPYC).", "Our DFT code, r²SCAN+rVV10 single point (12 atoms, 3×3×3 k-mesh, spin-polarised): 25 s on 4 vCPUs (Intel Xeon).", "Our DFT code, r²SCAN+rVV10 single point (12 atoms, 108 k-points): 16 s on 16 vCPUs (Intel Xeon).", "Our DFT code, r²SCAN+rVV10 relaxation (12 atoms, 3×3×3 k-mesh, 5 steps): 11 s on 16 vCPUs (Intel Xeon).", "Our DFT code, r²SCAN+rVV10 single point with band energies, 2 runs (12 atoms, 3×3×3 k-mesh): 16 s (bands at 81 k-points) and 16 s (bands at 52 k-points) on 16 vCPUs (Intel Xeon).", "Our DFT code, r²SCAN+rVV10 single point with band energies (12 atoms, 3×3×3 k-mesh, bands at 15 k-points): 27 s on 4 vCPUs (Intel Xeon)."]}}